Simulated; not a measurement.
{"formula": "SbOF", "space_group": "Pnma", "property": "phonon spectrum", "method": {"name": "harmonic phonons by finite displacements in r²SCAN+rVV10", "program": "The DFT code for the forces and phonopy 4.13 for the interpolation, with our own scripts for the force constants and sums", "known_error": "In our tests of r²SCAN on insulators without moments, the highest optical frequency at Γ, without any longitudinal shift, was typically 1.3% from the measured one (91 crystals) and the entropy at 298 K 1.2% (62), with nine in ten within about 6 and 4%, but one soft polar mode was 30% too low."}, "notes": ["The force constants are from frozen waves at 10 distinct wavevectors, on a superlattice that is at least 13 Å across.", "The LO–TO splitting is from Born charges and ε∞ found by perturbation theory with r²SCAN.", "The optical frequencies at Γ are without the shift of the longitudinal modes.", "The sums over the modes are given whether or not the crystal survives to each temperature, and leave out anharmonicity and thermal expansion.", "An instability between the calculated wavevectors could be missed, as could a weak one to a uniform strain.", "The Debye temperature is that of a Debye spectrum with the same mean frequency, and can lie far from the usual one, which rests on the sound waves.", "The dispersion's lines are in the reciprocal axes of the conventional cell, and run from Γ up to the wave that doubles the primitive cell. A point with * is interpolated, which is least sure for the lowest branches, and can make a real mode imaginary. At ζ = 0 the longitudinal modes have their shift for that direction.", "Wavevectors q are in the reciprocal axes of the conventional cell.", "The values leave out spin–orbit coupling.", "The remaining notes are on the crystal's structure and ground state.", "The gap in r²SCAN+rVV10 is typically 20 to 30% too narrow, by our tests."], "structure": {"cell": {"a": 8.861, "b": 4.074, "c": 5.36}, "sites": [["Sb", "4c", 0.0718, 0.25, 0.2188], ["O", "4c", 0.4426, 0.25, 0.5891], ["F", "4c", 0.2666, 0.25, 0.0428]], "relaxed_in": "r²SCAN+rVV10", "starting_structure": "a measured one from the Crystallography Open Database"}, "values": {"has_imaginary_modes": false, "highest_frequency_cm-1": 685, "optical_frequencies_at_gamma_cm-1": [44, 52, 65, 70, 97, 102, 103, 112, 119, 138, 144, 147, 169, 184, 193, 218, 218, 246, 264, 276, 288, 315, 318, 458, 486, 511, 573, 589, 596, 602, 604, 619, 619], "highest_longitudinal_frequency_at_gamma_cm-1": 664, "frequencies_at_zone_boundary_cm-1": {"q = (1/2, 0, 0)": [31, 31, 32, 32, 55, 55, 89, 89, 102, 102, 108, 108, 147, 147, 156, 156, 191, 191, 218, 218, 255, 255, 282, 282, 316, 316, 499, 499, 575, 575, 600, 600, 604, 604, 619, 619], "q = (1/2, 0, 1/2)": [43, 43, 43, 43, 68, 68, 85, 85, 98, 98, 109, 109, 144, 144, 158, 158, 189, 189, 214, 214, 261, 261, 288, 288, 322, 322, 486, 486, 499, 499, 602, 602, 617, 617, 650, 650], "q = (0, 0, 1/2)": [43, 43, 43, 43, 56, 56, 85, 85, 98, 98, 117, 117, 143, 143, 159, 159, 189, 189, 214, 214, 256, 256, 288, 288, 327, 327, 489, 489, 498, 498, 602, 602, 617, 617, 650, 650], "q = (1/2, 1/2, 1/2)": [68, 68, 68, 68, 94, 94, 94, 94, 118, 118, 118, 118, 164, 164, 164, 164, 234, 234, 234, 234, 294, 294, 294, 294, 462, 462, 462, 462, 496, 496, 496, 496, 654, 654, 654, 654], "q = (1/2, 1/2, 0)": [72, 72, 72, 72, 100, 100, 100, 100, 114, 114, 114, 114, 166, 166, 166, 166, 226, 226, 226, 226, 293, 293, 293, 293, 460, 460, 460, 460, 498, 498, 498, 498, 656, 656, 656, 656], "q = (0, 1/2, 0)": [74, 74, 82, 82, 85, 85, 105, 105, 115, 115, 118, 118, 161, 161, 168, 168, 223, 223, 228, 228, 285, 285, 305, 305, 460, 460, 463, 463, 477, 477, 513, 513, 654, 654, 659, 659], "q = (0, 1/2, 1/2)": [81, 81, 81, 81, 85, 85, 101, 101, 103, 103, 118, 118, 158, 158, 168, 168, 232, 232, 237, 237, 284, 284, 306, 306, 459, 459, 464, 464, 484, 484, 507, 507, 652, 652, 654, 654]}, "dispersion_cm-1": {"(ζ, 0, 0)": {"ζ = 0": [0, 0, 0, 44, 55, 65, 69, 97, 102, 103, 112, 128, 138, 144, 147, 169, 184, 193, 218, 218, 246, 264, 276, 288, 315, 319, 486, 511, 573, 577, 596, 602, 603, 604, 619, 619], "ζ = 1/4*": [16, 17, 30, 41, 46, 64, 79, 95, 102, 103, 109, 118, 142, 148, 150, 164, 187, 193, 218, 218, 249, 262, 278, 286, 315, 318, 490, 507, 573, 576, 597, 602, 603, 604, 619, 619], "ζ = 1/2": [31, 31, 32, 32, 55, 55, 89, 89, 102, 102, 108, 108, 147, 147, 156, 156, 191, 191, 218, 218, 255, 255, 282, 282, 316, 316, 499, 499, 575, 575, 600, 600, 604, 604, 619, 619]}, "(0, ζ, 0)": {"ζ = 0": [0, 0, 0, 44, 52, 65, 69, 97, 102, 103, 112, 119, 138, 144, 169, 184, 193, 218, 218, 221, 246, 264, 276, 315, 318, 458, 486, 511, 573, 582, 589, 596, 602, 604, 619, 619], "ζ = 1/4*": [37, 42, 58, 75, 79, 87, 94, 98, 103, 103, 140, 142, 149, 151, 153, 160, 179, 193, 216, 234, 275, 282, 309, 315, 429, 455, 484, 491, 500, 512, 539, 559, 609, 629, 664, 668], "ζ = 1/2": [74, 74, 82, 82, 85, 85, 105, 105, 115, 115, 118, 118, 161, 161, 168, 168, 223, 223, 228, 228, 285, 285, 305, 305, 460, 460, 463, 463, 477, 477, 513, 513, 654, 654, 659, 659]}, "(0, 0, ζ)": {"ζ = 0": [0, 0, 0, 44, 52, 69, 70, 97, 102, 103, 119, 126, 138, 144, 147, 169, 184, 193, 218, 218, 246, 264, 276, 288, 318, 330, 458, 486, 522, 573, 589, 602, 604, 619, 619, 664], "ζ = 1/4*": [23, 24, 36, 46, 57, 61, 76, 93, 98, 100, 119, 121, 140, 143, 153, 166, 184, 194, 216, 217, 251, 261, 282, 287, 322, 329, 469, 486, 513, 529, 602, 602, 617, 620, 626, 661], "ζ = 1/2": [43, 43, 43, 43, 56, 56, 85, 85, 98, 98, 117, 117, 143, 143, 159, 159, 189, 189, 214, 214, 256, 256, 288, 288, 327, 327, 489, 489, 498, 498, 602, 602, 617, 617, 650, 650]}}, "density_of_states": {"bin_width_cm-1": 40, "percent_of_modes": [2, 12, 16, 9, 9, 7, 3, 8, 1, 1, 1, 6, 10, 2, 3, 4, 6, 1]}, "mean_frequency_cm-1": 281, "mean_frequency_by_element_cm-1": {"Sb": 161, "O": 428, "F": 255}, "debye_temperature_of_the_mean_frequency_K": 540, "widest_gap_cm-1": 8, "branch_groups": [{"branches": 20, "range_cm-1": [0, 238], "kinetic_energy_percent": {"Sb": 50, "F": 38, "O": 12}}, {"branches": 16, "range_cm-1": [246, 685], "kinetic_energy_percent": {"O": 60, "F": 27, "Sb": 12}}], "zero_point_energy_meV_per_atom": 52.3, "vibrational_free_energy_meV_per_atom": {"50 K": 52, "100 K": 48, "200 K": 33, "298 K": 9, "600 K": -103, "1000 K": -308}, "vibrational_entropy_J_per_K_mol_atoms": {"50 K": 3.5, "100 K": 9.5, "200 K": 19.6, "298 K": 27.2, "600 K": 42.9, "1000 K": 55.2}, "isochoric_heat_capacity_J_per_K_mol_atoms": {"50 K": 6.0, "100 K": 11.5, "200 K": 17.6, "298 K": 20.6, "600 K": 23.6, "1000 K": 24.4}, "isochoric_specific_heat_at_298_K_J_per_g_K": 0.395, "mean_on_site_force_constant_N_per_m": {"Sb": 301, "O": 208, "F": 105}, "rms_displacement_along_one_axis_at_298_K_Å": {"Sb": 0.099, "O": 0.125, "F": 0.156}, "rms_displacement_along_one_axis_at_0_K_Å": {"Sb": 0.038, "O": 0.063, "F": 0.075}, "rms_displacement_by_axis_at_298_K_Å": {"Sb": {"a": 0.102, "b": 0.091, "c": 0.105}, "O": {"a": 0.148, "b": 0.084, "c": 0.134}, "F": {"a": 0.129, "b": 0.148, "c": 0.186}}}, "ground_state": {"method": "r²SCAN+rVV10", "program": "dft", "energy_above_hull_meV_per_atom": 0, "magnetic_order": "none"}, "notes_on_the_results": {"notes": ["The zone's boundary is listed only where a wave doubles the cell. The softest mode there has 80% of its kinetic energy on Sb, 10% on F and 10% on O, and moves the atoms mostly along c."]}, "run_times": {"this_property": ["r²SCAN+rVV10 single point, 13 runs (12 atoms, 64 k-points): 11 to 16 s each on 4 vCPUs (AMD EPYC), summing to 3.2 min.", "r²SCAN+rVV10 single point, 56 runs: from 7 s (24 atoms, 32 k-points) to 24 s (48 atoms, 16 k-points) on 16 vCPUs (AMD EPYC), summing to 13 min.", "r²SCAN DFPT permittivity and Born charges with their ground state (12 atoms, 48 k-points, further k-points of its own for the field's response): 11 s on 16 vCPUs (AMD EPYC).", "phonopy, phonon spectrum and thermal properties from given force constants (12 atoms): 3 s on 4 vCPUs (AMD EPYC).", "phonopy, phonon density of states from given force constants (12 atoms): 2 s on 4 vCPUs (AMD EPYC).", "phonopy, phonon dispersion from given force constants (12 atoms): 2 s on 4 vCPUs (AMD EPYC).", "Together these used 3.7 vCPU-hours."]}}